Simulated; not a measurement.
{"formula": "Mg3Ni6Si5", "space_group": "Pmmn", "property": "electric field gradients and quadrupole couplings", "method": {"name": "r²SCAN", "program": "our DFT code", "known_error": "In our tests on 74 crystals, 83 quadrupole couplings of various elements lay typically 10% from the measured ones, and within 25% four times in five, though small ones can be far off."}, "notes": ["The gradients are for atoms at rest. Vzz is the tensor's principal value of largest size. A coupling is the size of eQVzz/h, for the isotope's tabulated quadrupole moment Q (Stone, IAEA, INDC(NDS)-0833, 2021). A site's number counts its element's sites in the structure's order.", "The gradient at Ni1, Ni2, Ni3 and Ni4 is less sure than the known error says. In our repeats of gradients over 0.3 × 10²¹ V/m² that passed our other checks, our DFT code's and VASP's sizes differed by over a quarter at 17 of 48 sites of Ni and 12 of 44 of Ir, against 4% of all others."], "caution": "Some of these results are doubtful; see the notes after them.", "values": {"sites": {"Mg1": {"Vzz_1e21_V_per_m2": 0.62, "asymmetry": 0.4, "Vzz_axis": "along a", "isotope": "25Mg", "quadrupole_coupling_size_MHz": 2.99, "highest_NQR_line_MHz": 0.872}, "Mg2": {"Vzz_1e21_V_per_m2": -0.95, "asymmetry": 0.35, "Vzz_axis": "towards a neighbouring Ni", "isotope": "25Mg", "quadrupole_coupling_size_MHz": 4.55, "highest_NQR_line_MHz": 1.33}, "Ni1": {"Vzz_1e21_V_per_m2": 1.71, "asymmetry": 0.22, "isotope": "61Ni", "quadrupole_coupling_size_MHz": 6.7, "highest_NQR_line_MHz": 3.38}, "Ni2": {"Vzz_1e21_V_per_m2": 4.07, "asymmetry": 0.8, "isotope": "61Ni", "quadrupole_coupling_size_MHz": 15.9, "highest_NQR_line_MHz": 8.78}, "Ni3": {"Vzz_1e21_V_per_m2": 0.98, "asymmetry": 0.68, "isotope": "61Ni", "quadrupole_coupling_size_MHz": 3.86, "highest_NQR_line_MHz": 2.07}, "Ni4": {"Vzz_1e21_V_per_m2": -1.15, "asymmetry": 0.2, "isotope": "61Ni", "quadrupole_coupling_size_MHz": 4.52, "highest_NQR_line_MHz": 2.28}, "Si1": {"Vzz_1e21_V_per_m2": 1.28, "asymmetry": 0.63}, "Si2": {"Vzz_1e21_V_per_m2": -4.23, "asymmetry": 0.84}, "Si3": {"Vzz_1e21_V_per_m2": 1.85, "asymmetry": 0.43}}}, "structure": {"origin_choice": 2, "cell": {"a": 3.839, "b": 11.654, "c": 8.116}, "sites": [["Mg", "2a", 0.25, 0.25, 0.2344], ["Mg", "4e", 0.25, 0.5589, 0.2418], ["Ni", "2b", 0.25, 0.75, 0.0263], ["Ni", "2b", 0.25, 0.75, 0.4099], ["Ni", "4e", 0.25, 0.0895, 0.9899], ["Ni", "4e", 0.25, 0.5614, 0.5772], ["Si", "2a", 0.25, 0.25, 0.8068], ["Si", "4e", 0.25, 0.1342, 0.5327], ["Si", "4e", 0.25, 0.5895, 0.8585]], "relaxed_in": "r²SCAN", "starting_structure": "a calculated one from the Alexandria database"}, "ground_state": {"method": "r²SCAN", "program": "our DFT code", "energy_above_hull_meV_per_atom": 47, "magnetic_order": "none"}, "notes_on_the_results": {"notes": ["At Ni1, Ni2, Ni3, Ni4, Si1, Si2 and Si3, a coarser mesh of k-points may change the gradient by up to a quarter, or by 0.04 × 10²¹ V/m² where it is small.", "Where the asymmetry is near 1, Vzz's sign and axis say little."]}, "run_times": {"this_property": ["Our DFT code, r²SCAN single point with electric field gradients, 2 runs (28 atoms): 51 s (162 k-points) and 53 s (300 k-points) on 16 vCPUs (Intel Xeon)."]}}